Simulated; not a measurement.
{"formula": "KCeBr5", "space_group": "C2/c", "property": "relaxed structure and formation energy", "method": {"name": "r²SCAN+rVV10", "program": "dft", "known_error": "On compounds with a large volume per atom in our tests, it missed measured formation enthalpies by 0.06 eV per atom and volumes by 1.7% on average. Its competing phases and elements may have used any of our builds. Put on one zero, their energies agreed within 0.13 meV per atom in nine of ten, but about one magnetic run in fifty ended in another state."}, "notes": ["The hull is built from a list of measured and predicted phases of these elements, in the same method. Most of those were relaxed by a learned potential and then loosely by DFT, which in a few left the potential's cell as it was.", "A label such as Br1 counts that element's sites, in the structure's order.", "The formation energy is relative to bcc K, fcc Ce and solid Br₂.", "Our list of phases has no other structure of this formula, so none was compared.", "r²SCAN leaves the 4f electron of trivalent Ce at the Fermi level, which can make an insulator a metal. A partly filled 4f shell has several states in r²SCAN, and a calculation can end in one that is up to 0.1 eV per atom above the lowest.", "The gap of a halide in r²SCAN+rVV10 is typically 25 to 35% too narrow, by our tests."], "caution": "Some of these results are doubtful; see the notes after them.", "values": {"formation_energy_eV_per_atom": -1.789, "energy_above_hull_meV_per_atom": 59, "cohesive_energy_eV_per_atom": 3.6, "band_gap_eV": 1.2, "gap_is_direct": true, "least_direct_gap_eV": 1.2, "density_g_per_cm3": 3.91, "volume_Å3_per_atom": 35.11, "magnetic_order": "none", "dimensions_of_bonding": 3, "is_polar": false, "nearest_neighbours_Å": {"Ce–Br": 2.71, "K–Br": 3.28}, "neighbours": {"K": "7 Br at 3.28 to 3.63 Å [3 more Br at 4.20 to 4.27 Å]", "Ce": "6 Br (2 at 2.71, 2 at 2.75 and 2 at 2.91 Å) [CeBr₆ octahedron, angles 86 to 94°]", "Br1": "2 Ce at 2.91 Å (165° apart) and 1 K at 3.41 Å", "Br2": "1 Ce at 2.75 Å and 2 K at 3.28 and 3.63 Å", "Br3": "1 Ce at 2.71 Å and 1 K at 3.48 Å"}, "lowest_mixture_of_other_formulas": [{"formula": "K2CeBr6", "space_group": "P2_1/c", "share_of_atoms": 0.643, "formation_energy_eV_per_atom": -1.9, "structure_is_from": "Alexandria"}, {"formula": "CeBr4", "space_group": "I4_1/a", "share_of_atoms": 0.357, "formation_energy_eV_per_atom": -1.754, "structure_is_by_analogy": true}], "energy_above_that_mixture_meV_per_atom": 59}, "structure": {"cell": {"a": 12.278, "b": 7.61, "c": 11.552, "beta": 114.37}, "sites": [["K", "4e", 0, 0.4965, 0.25], ["Ce", "4a", 0, 0, 0], ["Br", "4e", 0, 0.0484, 0.25], ["Br", "8f", 0.1152, 0.3176, 1.0315], ["Br", "8f", 0.2101, 0.1712, 0.6242]], "relaxed_in": "r²SCAN+rVV10", "before_relaxation": {"source": "a calculated one from the Alexandria database", "space_group": "C2/c", "cell": {"a": 13.4, "b": 9.284, "c": 11.352, "beta": 115.59}, "sites": [["K", "4e", 0, 0.4438, 0.25], ["Ce", "4a", 0, 0, 0], ["Br", "4e", 0, 0.0675, 0.25], ["Br", "8f", 0.016, 0.2945, 0.9714], ["Br", "8f", 0.2254, 0.0206, 0.6184]]}}, "notes_on_the_results": {"notes": ["DFT reaches this structure both by itself and after a learned potential has taken the relaxation's first steps. No distortion of lower symmetry was looked for, except any that an order of spins or orbitals brings, so the crystal may be unstable against one.", "The crystal's relaxation moved far from the starting structure.", "Through its 6 Br, Ce shares corners with 2 Ce (Ce–Br–Ce 165°). That count leaves out K.", "No moments survive from a start with parallel spins.", "The band gap is direct, at the zone-boundary point k = (0.5, 0.5, 0). The conduction bands are as low at Γ, to within 0.01 eV. Here k is in the reciprocal axes of the conventional cell.", "Its Ce comes out tetravalent, with no moment, which is doubtful in a compound without N, O, F or Cl: in our tests Ce was trivalent in all 30 such compounds that had a gap and a measured structure, though most of their formulas ask for that. So the real crystal, if it exists, may have moments on Ce, and then a narrower gap or none, whatever the method's usual error."]}, "run_times": {"relaxation_and_ground_state": ["The learned potential PET-MAD, first guess at the structure, which DFT may not use (14 atoms): 10 s on 4 vCPUs (AMD EPYC).", "r²SCAN+rVV10 single point, 2 runs (14 atoms, 18 k-points, spin-polarised): 28 to 31 s each on 4 vCPUs (Intel Xeon).", "r²SCAN+rVV10 relaxation, 5 runs (14 atoms): from 4 s (15 k-points, 2 steps) to 14 s (18 k-points, 8 steps) on 16 vCPUs (Intel Xeon), summing to 44 s.", "r²SCAN+rVV10 single point with band energies, 2 runs (14 atoms, 24 k-points): 5 s (bands at 19 k-points) and 12 s (bands at 61 k-points) on 16 vCPUs.", "Together these used 21 vCPU-minutes."]}}